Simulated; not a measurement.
{"formula": "LaPdAuGa2", "space_group": "P4/nmm", "property": "optical response and colour of a metal", "method": {"name": "r²SCAN", "program": "dft", "known_error": "In our tests on 21 metals, its reflectance near 633 nm missed the measured one by 4 percentage points in the median, but by 19 to 28 in copper, TiN and AuAl₂, and in an earlier test by 38 in VN."}, "notes": ["The spectrum is that of independent particles, without local fields or spin–orbit coupling. The free electrons' damping isn't calculated, but taken as 0.1 eV. The transitions between bands are smeared by 0.1 eV, and their lifetimes, which would smooth peaks and dips, are left out.", "A reflectance is a flat surface's at normal incidence, and the colour is that of its mirror reflection in daylight. They and ε are means over polarisations. The film is free-standing and has that mean ε, and the sunlight is AM1.5G. The sphere is far smaller than the wavelength, and a value for a range is a mean over photon energy. The dip is the lowest clear local minimum from 390 to 750 nm, and its place is only rough.", "r²SCAN puts the filled d bands of Au too high, so any transitions from them begin too low, in a true metal by some tenths of an eV. r²SCAN misplaces the f levels of La, so the transitions from or to them are unreliable.", "The lowest plasmon is taken as the first energy at which ε₁ rises through zero with an ε₂ under 2, or under 5 if that zero is sharp. The strongest peak of energy loss can lie far higher. Over 8 eV ε₁ often grazes zero, so the plasmon can be many eV wide, and another zero could have counted. Its energy hasn't been tested against measurement."], "values": {"unscreened_plasma_energy_of_free_electrons_eV": 4.38, "least_unscreened_plasma_energy_over_polarisations_eV": 2.59, "polarisation_of_plasmon_and_onset": "across c", "lowest_plasmon_eV": 12.98, "interband_onset_eV": null, "reflectance_percent": {"450 nm": 45, "550 nm": 59, "633 nm": 62, "650 nm": 62}, "permittivity_at_633_nm": {"ε1": -6.1, "ε2": 16}, "dip_in_reflectance": {"wavelength_nm": 400, "reflectance_percent": 37}, "interband_ε2": {"0.5 eV": 74, "0.75 eV": 78, "1 eV": 41, "1.25 eV": 28, "1.5 eV": 20, "2 eV": 16, "3 eV": 7.6, "5 eV": 6.4}, "plasmonic_quality_−ε1/ε2_at_633_nm": 0.37, "colour_CIELAB": {"L*": 81, "a*": -1, "b*": 13, "C*": 13}, "sunlight_absorbed_by_an_opaque_piece_percent": 36, "daylight_through_a_10_nm_film_percent": 32, "width_of_hyperbolic_range_eV": 0.0, "absorption_of_a_small_sphere_in_water_um2_per_um3": {"400 to 700 nm": 24, "700 to 1350 nm": 5.0}, "mean_interband_ε2_from_800_to_2500_nm": 48}, "structure": {"origin_choice": 2, "cell": {"a": 4.436, "c": 10.279}, "sites": [["La", "2c", 0.25, 0.25, 0.2498], ["Pd", "2a", 0.75, 0.25, 0], ["Au", "2c", 0.25, 0.25, 0.6356], ["Ga", "2b", 0.75, 0.25, 0.5], ["Ga", "2c", 0.25, 0.25, 0.884]], "relaxed_in": "r²SCAN", "starting_structure": "a calculated one from the Open Quantum Materials Database"}, "ground_state": {"method": "r²SCAN", "program": "dft", "energy_above_hull_meV_per_atom": 0, "magnetic_order": "none"}, "notes_on_the_results": {"notes": ["The free electrons' plasma energy is 4.38 eV (5.0 across c and 2.6 along c). The plasmon is given for light polarised across c, where the crystal conducts best. That polarisation's ε₁ first rises through zero at 3.09 eV, but with an ε₂ of 8.1 that is too damped to count as a plasmon. The lowest zero that is sharp, or has little loss, is the plasmon at 12.98 eV.", "Up to 8 eV, the mean ε₂ of the transitions between bands has local peaks of 87 at 0.6 eV, 10 at 3.3 eV and 10 at 4.4 eV. For light polarised across c, the ε₂ of the transitions between bands is already over 1 at 0.3 eV, the lowest energy that is looked at, so no onset is given. A clear window, in which it stays under 1 just above the plasmon, is looked for only where the plasmon lies under 5 eV.", "At 633 nm, depending on the polarisation, it reflects 59% across c and 67% along c, a contrast of 8 points.", "Between 0.5 and 5 eV, a small sphere of it in water absorbs with its most prominent peak at 2.92 eV, where its cross-section for each volume is 36 μm² per μm³ and ε is −2.2 + 7.3i for the polarisation that absorbs most. By 5 eV that cross-section has risen further, to 75. The sphere's plasmon needs ε₁ near −3.5 and a small ε₂.", "From 3.19 eV to 3.74 eV, ε₁ is negative for one polarisation and positive for another, and that is the widest of several such stretches. But to count as hyperbolic it has to be larger in size than ε₂ in both, and no such range is 0.05 eV wide. Within that stretch it comes nearest at 3.31 eV, where ε is −1.9 + 9.6i across c and 2.3 + 11i along c."]}, "run_times": {"this_property": ["r²SCAN single point with independent-particle optics (10 atoms, 294 k-points, 147-point k-mesh for the optics, 171 bands, k·p interpolation between the k-points): 99 s on 4 vCPUs (AMD EPYC)."]}}